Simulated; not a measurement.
{"formula": "Cu5AsSe6", "space_group": "C2/m", "property": "relaxed structure and formation energy", "method": {"name": "r²SCAN", "program": "dft", "known_error": "On compounds other than oxides and halides in our tests, it missed measured formation enthalpies by 0.06 eV per atom and volumes by 1.6% on average. Its competing phases and elements may have used any of our builds. Put on one zero, their energies agreed within 0.13 meV per atom in nine of ten, but about one magnetic run in fifty ended in another state."}, "notes": ["A learned potential took the relaxation's first steps, and DFT finished it. No distortion of lower symmetry was looked for, except any that an order of spins or orbitals brings, so the crystal may be unstable against one.", "The hull is built from a list of measured and predicted phases of these elements, in the same method. Most of those were relaxed by a learned potential and then loosely by DFT, which in a few left the potential's cell as it was.", "In our tests the cohesive energies of 22 transition metals missed by 0.4 eV per atom on average, and a compound carries its elements' errors in proportion.", "The states at the Fermi level are averaged over about 0.1 eV.", "A label such as Cu1 counts that element's sites, in the structure's order.", "The formation energy is relative to fcc Cu, black As (not its usual form) and trigonal Se.", "Our list of phases has no other structure of this formula, so none was compared."], "structure": {"cell": {"a": 6.596, "b": 10.85, "c": 6.492, "beta": 112.21}, "sites": [["Cu", "2a", 0, 0, 0], ["Cu", "4g", 0, 0.3356, 0], ["Cu", "4h", 0, 0.1642, 0.5], ["As", "2d", 0, 0.5, 0.5], ["Se", "4i", 0.2803, 0, 0.7671], ["Se", "8j", 0.2012, 0.1667, 0.2541]], "relaxed_in": "r²SCAN", "before_relaxation": {"source": "a calculated one from the Alexandria database", "space_group": "C2/m", "cell": {"a": 6.615, "b": 10.957, "c": 6.516, "beta": 111.99}, "sites": [["Cu", "2a", 0, 0, 0], ["Cu", "4g", 0, 0.3362, 0], ["Cu", "4h", 0, 0.1652, 0.5], ["As", "2d", 0, 0.5, 0.5], ["Se", "4i", 0.2766, 0, 0.7672], ["Se", "8j", 0.2026, 0.1672, 0.2539]]}}, "values": {"formation_energy_eV_per_atom": -0.09, "energy_above_hull_meV_per_atom": 107, "cohesive_energy_eV_per_atom": 3.22, "band_gap_eV": 0.0, "states_at_fermi_level_per_eV_per_atom": 0.45, "unenhanced_sommerfeld_coefficient_mJ_per_K2_per_mol_of_atoms": 1.06, "density_g_per_cm3": 6.69, "volume_Å3_per_atom": 17.92, "magnetic_order": "none", "dimensions_of_bonding": 3, "is_polar": false, "nearest_neighbours_Å": {"Cu–Se": 2.43, "As–Se": 2.65}, "neighbours": {"Cu1": "6 Se (4 at 2.47 and 2 at 2.80 Å) [CuSe₆ octahedron, uneven bonds, angles 86 to 94°]", "Cu2": "6 Se (2 at 2.43, 2 at 2.49 and 2 at 3.01 Å) [CuSe₆ octahedron, uneven bonds, angles 85 to 95°]", "Cu3": "6 Se (2 at 2.43, 2 at 2.68 and 2 at 2.72 Å) [CuSe₆ octahedron, uneven bonds, angles 84 to 97°]", "As": "6 Se (2 at 2.65 and 4 at 2.71 Å) [AsSe₆ octahedron, angles 84 to 96°]", "Se1": "5 Cu (2 at 2.43, 2 at 2.68 and 1 at 2.80 Å) and 1 As at 2.65 Å", "Se2": "5 Cu at 2.43 to 3.01 Å and 1 As at 2.71 Å"}, "shortest_distances_of_other_pairs_Å": {"Cu–Cu": 3.56}, "lowest_mixture_of_other_formulas": [{"formula": "Cu3AsSe4", "space_group": "I-42m", "share_of_atoms": 0.667, "formation_energy_eV_per_atom": -0.194, "structure_is_from": "the Materials Project"}, {"formula": "CuSe", "space_group": "P-3m1", "share_of_atoms": 0.333, "formation_energy_eV_per_atom": -0.203, "structure_is_from": "our own calculations"}], "energy_above_that_mixture_meV_per_atom": 107}, "notes_on_the_results": {"notes": ["Through their 6 Se, Cu1 and Cu2 each share edges with 10 Cu and 2 As, and corners with 4 Cu (Cu–Se–Cu 166 to 174°) and 2 As. Through its 6 Se, Cu3 shares edges with 9 Cu and 3 As, and corners with 6 Cu (Cu–Se–Cu 166 to 174°). Through its 6 Se, As shares edges with 12 Cu, and corners with 6 Cu.", "No lower state came from starting with parallel or opposed spins."]}, "run_times": {"relaxation_and_ground_state": ["The learned potential PET-MAD, first guess at the structure, which DFT may not use (12 atoms): 9 s on 4 vCPUs (AMD EPYC).", "r²SCAN single point, 2 runs (12 atoms): 28 s (160 k-points, light settings) and 36 s (45 k-points, spin-polarised) on 4 vCPUs (Intel Xeon).", "r²SCAN single point, 9 runs (12 atoms): from 9 s to 30 s (both of those: 160 k-points, spin-polarised, light settings) on 16 vCPUs, summing to 2.7 min.", "r²SCAN relaxation (12 atoms, 180 k-points, 7 steps): 25 s on 16 vCPUs (Intel Xeon).", "r²SCAN single point with band energies (12 atoms, 6×6×6 k-mesh, bands at 302 k-points): 57 s on 16 vCPUs (Intel Xeon).", "Together these used 70 vCPU-minutes."]}}